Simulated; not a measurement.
{"formula": "KBi(IO3)3(OH)", "space_group": "P-1", "property": "orbital make-up of the electronic states", "method": {"name": "r²SCAN, with Löwdin's projections of the states", "program": "our DFT code", "known_error": "In our tests on 61 crystals, our DFT code and VASP agreed within 0.05 eV on a centre and 1 point on a share nine times in ten, but another choice of orbitals often changes a share by 10 to 60% of itself, and typically moves a centre by 0.1 eV, or by 0.3 for an early metal's d and 0.7 for a metal's p."}, "notes": ["Our DFT code projects the states on free atoms' orbitals, made orthogonal by Löwdin's method, and our own script averages over energy, so counts and shares are approximate.", "A shell's centre is the mean energy of the middle 80% of its filled states, over all its element's atoms, and its marks are the means around their 10% and 90% points. Its count includes its share of the bonds, so a formally empty shell has one too.", "What a shell has below the lowest energy that is counted, as in the 2s bands of N, O and F, is left out, so its count can be short.", "Energies are from the valence-band top, and states are counted down to −12 eV, or −17 for K 3p and Bi 6s. A shell may have gaps between its marks, so its centre is a mean and needn't be a level. Weight in a distant band can pull a mark far out, and the centre too.", "The shares of the highest filled and the lowest empty state are means over any states that are degenerate with them. Those within 0.3 eV can differ, since a flatter band nearby can outweigh that state.", "The rest of the states lies in shells that aren't named, such as most elements' outer s, or in no orbital, as between the atoms. Most metals' empty p shells aren't projected on, so their neighbours' counts and shares take in part of that weight.", "These states are calculated without spin–orbit coupling, which would split Bi 6p and I 5p.", "The remaining notes are on the crystal's structure and ground state.", "With spin–orbit coupling a gap in r²SCAN is usually too narrow, so it needn't be nearer the real one than the gap without."], "caution": "The crystal's structure or ground state is in some doubt; see the notes after the results.", "values": {"filled_shells": {"K 3p": {"electrons_per_atom": 6.0, "centre_eV": -11.05, "lower_mark_eV": -11.2, "upper_mark_eV": -10.9}, "Bi 6s": {"electrons_per_atom": 1.8, "centre_eV": -7.69, "lower_mark_eV": -10.8, "upper_mark_eV": -0.6}, "Bi 6p": {"electrons_per_atom": 1.2, "centre_eV": -4.02, "lower_mark_eV": -7.2, "upper_mark_eV": -1.4}, "H 1s": {"electrons_per_atom": 0.3, "centre_eV": -5.22, "lower_mark_eV": -7.6, "upper_mark_eV": -4.0}, "I 5p": {"electrons_per_atom": 2.3, "centre_eV": -5.16, "lower_mark_eV": -7.3, "upper_mark_eV": -2.4}, "O 2p": {"electrons_per_atom": 5.0, "centre_eV": -2.46, "lower_mark_eV": -5.9, "upper_mark_eV": -0.8}}, "shares_within_0.3_eV_of_the_valence_band_top_percent": {"O 2p": 75, "Bi 6s": 13, "I 5p": 4, "Bi 6p": 2, "the rest": 6}, "shares_within_0.3_eV_of_the_conduction_band_bottom_percent": {"I 5p": 45, "O 2p": 23, "Bi 6p": 15, "the rest": 16}, "shares_of_the_highest_filled_state_percent": {"O 2p": 75, "Bi 6s": 13, "I 5p": 4, "Bi 6p": 2, "the rest": 6}, "shares_of_the_lowest_empty_state_percent": {"I 5p": 44, "Bi 6p": 22, "O 2p": 18, "the rest": 16}}, "structure": {"cell": {"a": 7.359, "b": 8.173, "c": 8.895, "alpha": 100.13, "beta": 93.33, "gamma": 107.84}, "sites": [["K", "2i", 0.1706, 0.1241, 0.3762], ["Bi", "2i", 0.3697, 0.0595, 0.7673], ["H", "2i", 0.1948, 0.2773, 0.6842], ["I", "2i", 0.0465, 0.7415, 0.0066], ["I", "2i", 0.2305, 0.6548, 0.4204], ["I", "2i", 0.4882, 0.607, 0.8348], ["O", "2i", 0.1271, 0.5756, 0.8924], ["O", "2i", 0.1195, 0.9155, 0.8952], ["O", "2i", 0.1429, 0.1596, 0.7018], ["O", "2i", 0.1982, 0.8453, 0.5472], ["O", "2i", 0.2357, 0.5122, 0.5526], ["O", "2i", 0.2357, 0.8231, 0.1665], ["O", "2i", 0.2791, 0.4038, 0.2192], ["O", "2i", 0.4378, 0.3219, 0.9568], ["O", "2i", 0.4876, 0.7547, 0.4093], ["O", "2i", 0.4852, 0.1787, 0.2029]], "relaxed_in": "r²SCAN", "starting_structure": "a measured one from the Crystallography Open Database"}, "ground_state": {"method": "r²SCAN", "program": "our DFT code", "energy_above_hull_meV_per_atom": 11, "magnetic_order": "none"}, "notes_on_the_results": {"notes": ["The highest energy at which K 3p holds most of the states is −10.86 eV, with no empty range between that and the next filled states.", "The remaining notes are on the crystal's structure and ground state.", "The ground state's band edges weren't searched for again with spin–orbit coupling, so its gap with that may be too wide.", "Without spin–orbit coupling, a wide gap in r²SCAN of an oxide of Bi is typically within about 10% of the measured edge of absorption."]}, "run_times": {"this_property": ["Our DFT code, r²SCAN single point with density of states (32 atoms, 48 k-points, 448-point k-mesh for the density of states): 2.0 min on 16 vCPUs (AMD EPYC)."]}}